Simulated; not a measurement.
{"formula": "FeVF6", "space_group": "R-3", "property": "orbital make-up of the electronic states", "method": {"name": "r²SCAN+U (U = 2.5 eV on Fe and 1 eV on V), with Löwdin's projections of the states", "program": "our DFT code", "known_error": "In our tests on eleven compounds of Cr to Ni, VASP's U, which acts on other orbitals than our DFT code's, gave the d states 1 to 9 points more of the valence edge, in one made the lowest empty state another band's, and moved the d states' centre up by up to 0.4 eV and the anion's p down by up to 0.6 in the five where those were compared, while another choice of orbitals often changes a share by 10 to 60% of itself."}, "notes": ["Our DFT code projects the states on free atoms' orbitals, made orthogonal by Löwdin's method, and our own script averages over energy, so counts and shares are approximate.", "A shell's centre is the mean energy of the middle 80% of its filled states, over all its element's atoms, and its marks are the means around their 10% and 90% points. Its count includes its share of the bonds, so a formally empty shell has one too.", "What a shell has below the lowest energy that is counted, as in the 2s bands of N, O and F, is left out, so its count can be short.", "Energies are from the valence-band top, and states are counted down to −12 eV. A shell may have gaps between its marks, so its centre is a mean and needn't be a level. Weight in a distant band can pull a mark far out, and the centre too.", "The U lowers the filled states of the shell that it acts on and raises the empty ones, so these figures depend on its size.", "The shares of the highest filled and the lowest empty state are means over any states that are degenerate with them. Those within 0.3 eV can differ, since a flatter band nearby can outweigh that state.", "The rest of the states lies in shells that aren't named, such as most elements' outer s, or in no orbital, as between the atoms. Most metals' empty p shells aren't projected on, so their neighbours' counts and shares take in part of that weight.", "The remaining notes are on the crystal's structure and ground state.", "In our tests on five chlorides and bromides, the gap in r²SCAN with a U was up to 1.5 eV too narrow. We have tested no fluoride, whose gap may be several eV too narrow.", "r²SCAN+U can choose the wrong magnetic order, or give one to a crystal that really has none.", "With a U, an order of the d orbitals can distort a crystal far more than it really does."], "caution": "The crystal's structure or ground state is in some doubt; see the notes after the results.", "values": {"filled_shells": {"Fe 3d": {"electrons_per_atom": 5.5, "centre_eV": -7.27, "lower_mark_eV": -8.7, "upper_mark_eV": -3.4}, "V 3d": {"electrons_per_atom": 2.9, "centre_eV": -2.36, "lower_mark_eV": -6.4, "upper_mark_eV": -0.1}, "F 2p": {"electrons_per_atom": 5.6, "centre_eV": -4.72, "lower_mark_eV": -6.7, "upper_mark_eV": -3.4}}, "shares_within_0.3_eV_of_the_valence_band_top_percent": {"V 3d": 78, "F 2p": 16, "Fe 3d": 4, "the rest": 2}, "shares_within_0.3_eV_of_the_conduction_band_bottom_percent": {"Fe 3d": 71, "V 3d": 23, "F 2p": 5}, "shares_of_the_highest_filled_state_percent": {"V 3d": 79, "F 2p": 20, "the rest": 1}, "shares_of_the_lowest_empty_state_percent": {"Fe 3d": 63, "V 3d": 36, "F 2p": 1}, "other_spins_edge_below_the_valence_band_top_eV": 2.65, "other_spins_edge_above_the_conduction_band_bottom_eV": 1.89, "top_and_bottom_have_opposite_spins": false}, "structure": {"cell": {"a": 5.074, "c": 13.466}, "sites": [["Fe", "3a", 0, 0, 0], ["V", "3b", 0, 0, 0.5], ["F", "18f", 0.0014, 0.3843, 0.25]], "relaxed_in": "r²SCAN+U (U = 2.5 eV on Fe and 1 eV on V)", "starting_structure": "a calculated one from the Open Quantum Materials Database"}, "ground_state": {"method": "r²SCAN+U", "program": "our DFT code", "energy_above_hull_meV_per_atom": 1, "magnetic_order": "ferrimagnetic"}, "notes_on_the_results": {"notes": ["The remaining notes are on the crystal's structure and ground state.", "The crystal's relaxation began in space group Fm-3m with 8 atoms in the primitive cell, and didn't keep that symmetry.", "The electrons with a U may settle in several states, and this is the lowest that a search found in this cell."]}, "run_times": {"this_property": ["Our DFT code, r²SCAN+U single point with density of states (32 atoms, 75 k-points, 484-point k-mesh for the density of states, spin-polarised): 4.6 min on 16 vCPUs (AMD EPYC)."]}}